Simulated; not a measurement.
{"formula": "MgZnO2", "space_group": "Pna2_1", "property": "dielectric response", "method": {"name": "r²SCAN perturbation theory, at 0 K", "program": "dft", "known_error": "In our tests against measurements, in r²SCAN, electronic permittivities of main-group and closed-shell compounds were typically 4% too high (65 crystals), and static ones under 20 were 4% off (85, mostly measured at room temperature)."}, "notes": ["The indices and the reflectance, at normal incidence, hold well below the gap and above the vibrations, and the polarisability is by Clausius and Mossotti's relation. A single permittivity is a mean over directions, and the single index and the reflectance follow from the mean electronic permittivity. The principal indices are listed lowest first, and the birefringence is their spread.", "Tensors have x along a and y in the plane of a and b, and a Born tensor is that of the atom at its site's listed position, with a row for each direction of the field. An element's sites are numbered in the structure's order.", "The listed frequencies are harmonic, at Γ and transverse, with each degenerate set given once. Stability away from Γ wasn't calculated.", "The static permittivity is for a cell that keeps its shape, so it leaves out any part from a piezoelectric strain.", "The remaining notes are on the crystal's structure and ground state.", "The gap in r²SCAN is typically 20 to 30% too narrow, by our tests."], "structure": {"cell": {"a": 5.644, "b": 6.494, "c": 5.154}, "sites": [["Mg", "4a", 0.0863, 0.1249, 0], ["Zn", "4a", 0.0825, 0.6251, -0.0002], ["O", "4a", 0.083, 0.1232, 0.6164], ["O", "4a", 0.0825, 0.6267, 0.6142]], "relaxed_in": "r²SCAN", "starting_structure": "a calculated one from the Alexandria database"}, "values": {"static_permittivity": 7.03, "electronic_permittivity": 3.38, "ionic_permittivity": 3.65, "refractive_index": 1.84, "principal_refractive_indices": [1.83, 1.835, 1.851], "birefringence": 0.022, "reflectance_below_the_gap": 0.087, "electronic_polarisability_Å3_per_formula_unit": 4.99, "static_permittivity_tensor": [[6.76, 0, 0], [0, 6.64, 0], [0, 0, 7.68]], "electronic_permittivity_tensor": [[3.37, 0, 0], [0, 3.35, 0], [0, 0, 3.43]], "born_charges_e": [{"site": "Mg", "mean": 1.88, "tensor": [[1.83, 0.11, -0.03], [-0.05, 1.9, -0.07], [0.04, 0.08, 1.92]]}, {"site": "Zn", "mean": 2.0, "tensor": [[2.02, -0.13, 0.03], [0.06, 1.94, 0.09], [-0.05, -0.1, 2.04]]}, {"site": "O1", "mean": -1.95, "tensor": [[-2.09, 0.07, 0.05], [0.16, -1.92, 0.08], [0.03, 0.08, -1.83]]}, {"site": "O2", "mean": -1.94, "tensor": [[-1.76, -0.06, -0.05], [-0.16, -1.92, -0.08], [-0.04, -0.08, -2.13]]}], "infrared_active_frequencies_cm-1": [108, 115, 154, 155, 158, 183, 198, 231, 239, 271, 288, 340, 342, 365, 367, 429, 439, 452, 456, 456, 485, 492, 496, 504, 510, 527, 533, 538, 539, 549, 550, 558, 577], "permittivity_that_each_adds": [0.0, 0.0, 0.0, 0.0, 0.0, 0.0, 0.0, 0.14, 0.15, 0.06, 0.0, 0.05, 0.04, 0.01, 0.04, 1.08, 0.02, 0.69, 0.52, 0.0, 0.06, 0.08, 0.14, 0.24, 0.01, 0.0, 0.04, 0.0, 0.11, 0.0, 0.11, 0.0, 0.05], "other_optical_frequencies_cm-1": [121, 134, 189, 219, 292, 360, 433, 466, 487, 532, 554, 578], "highest_polar_longitudinal_frequency_cm-1": 670}, "ground_state": {"method": "r²SCAN", "program": "dft", "energy_above_hull_meV_per_atom": 52, "magnetic_order": "none"}, "notes_on_the_results": {"notes": ["Of the 3.65 that the ions add to the mean permittivity, 1.08 comes from the vibration at 429 cm⁻¹ (kinetic energy 70% O and 25% Mg), 0.69 from that at 452 cm⁻¹ (77% O and 17% Mg) and 0.52 from that at 456 cm⁻¹ (80% O and 15% Mg). The lowest vibration that adds 0.1 or more is at 231 cm⁻¹ (40% Zn, 39% Mg and 21% O), and adds 0.14. The polar vibrations' mean frequency, weighted by what each adds and taken over inverse squares, is 405 cm⁻¹.", "The lowest optical vibration's kinetic energy is 67% Zn, 19% O and 14% Mg, and the highest one's 79% O and 20% Mg."]}, "run_times": {"this_property": ["r²SCAN DFPT Γ-point phonons, permittivity and Born charges with their ground state (16 atoms, 96 k-points, further k-points of its own for the field's response): 69 s on 16 vCPUs (AMD EPYC)."]}}